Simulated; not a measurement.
{"title": "Selective deposition: binding and first reactions of phenol on methylated amorphous SiO₂ (a model of SiOCH), with 2.8 Si–CH₃ and 1.4 OH per nm²", "notation": "A star marks what is bound to the surface.", "series": [{"series": "Selective deposition: phenol on each surface", "what_changes": "the surface"}, {"series": "Selective deposition: each inhibitor on methylated amorphous SiO₂ (a model of SiOCH), with 2.8 Si–CH₃ and 1.4 OH per nm²", "what_changes": "the inhibitor"}], "method": {"slab": "The slab was cut from a glass that the learned potential PET-MAD-S 1.6 quenched from the melt, and that r²SCAN+rVV10 relaxed to zero stress. Its lower part is held, and the cut bonds there are capped with H or OH. That potential chose which silanols to condense, and CH₃ then took the place of four of the six OH that were left. One OH lies in the open, and the other is sheltered, on a Si that also bears a CH₃. r²SCAN+rVV10 relaxed that, and found none of a learned potential's annealed forms lower. For this record DFT relaxed all but the 34 held atoms of the slab's 109 (Si₂₉C₄H₂₀O₅₆), in a periodic cell of 12.05 by 12.04 Å at 91° (1.45 nm²) that is 32.5 Å high.", "dft": "Plane-wave PAW DFT, with a cutoff of 540 eV (around which the plane waves fade out), the Γ point alone, Gaussian smearing of 0.01 eV and a dipole correction. Each gas is one molecule in a box, at the same cutoff. Structures were converged on r²SCAN+rVV10's own forces, to 0.03 eV/Å unless a doubt says otherwise, by our optimiser, in which a learned potential only chooses the next point. Each energy is then a single point with a search for lower electronic states, magnetic ones included. The values in HSE06-D3(BJ), optB88-vdW, rev-vdW-DF2 and ωB97M-V are such single points on r²SCAN+rVV10's structures, and not those methods' own minima or saddles.", "search_for_poses": "Poses of the whole molecule were proposed by the learned potential PET-MAD-S 1.6.0 and another learned potential, from 240 starts and by brief heating. DFT relaxed 6 of the lowest. The bound state is the lowest that stayed whole, of those and of the reactions' own starts, and a lower one may exist.", "search_for_reactions": "The sorts of reaction were chosen by rule, from the molecule's groups and the face's sites. Each was searched with the potential PET-MAD (PET-MAD-S 1.6, learned from r²SCAN without spin), with D3(BJ) added, from many docked starts at a few sites of each kind and from the lowest poses, by climbing from half-made bonds and by driving them. A second search with a learned potential proposed further paths. DFT followed the likeliest paths of the likeliest sorts, going by their tops and by how firmly their products are held. A product is its own path's, and a lower one may lie at another site. A saddle has a negative curvature in DFT, and was followed down on both sides. No barrier was searched for between the gas, the bound state and a path's own start. A lower path, or another reaction altogether, may exist.", "warnings": "The optimiser's points go through the program's interface for dynamics, which can warn of a trajectory's energy whenever the search jumps to an unrelated structure. A real change of electronic state at a given structure shows against its single point, and is then listed as a doubt.", "states": "All of these are r²SCAN+rVV10's, unless a key names another method. An atom's number is its place in the cell, and a bonded neighbour is any atom within about 1.3 times the sum of the covalent radii, which at a saddle can be a mere contact. Energies count from the surface before the step, with any arriving gas far away. An imaginary wavenumber is from DFT's curvature along a direction that the optimiser's model gave, so its size is a lower limit. A slab's gap and edges are those of the whole thin slab at its k-points, surface states and underside included, so they aren't the material's own. Where a molecule has no bound empty level, its LUMO is a state of its box. The dipole is the whole cell's, and is positive where its positive end is on top. Lists of vibrations hold the other atoms still, and so can give a smaller imaginary one. Positions are those of the molecule and the atoms that hold it, with the vacuum along +z."}, "known_errors": ["This method's transition states missed our check against measurements: r²SCAN+rVV10 put 18 of 19, mostly of small molecules on silicon and metals, lower against the gas than experiments do, and was off by 0.38 eV on average (76% of their mean size, or 3.7 decades in a rate at 250 °C), and rev-vdW-DF2 by 0.30 eV (59%). A second check judged r²SCAN+rVV10's mean errors by pass marks that we fixed beforehand. Its measurements are mostly of small molecules, and its desorptions mostly of weakly bound ones, near 200 K. The 55 free-energy barriers to desorption from metals were 22% off, mostly too high, which passes, but is no better than guessing one value for all (rev-vdW-DF2 was 30% off, mostly too low, and misses). Without Au and Ag r²SCAN+rVV10's error is 32%, which would miss. The 31 on bare oxides and graphite were 18% off, which passes (rev-vdW-DF2 was 29% off, and misses). The 20 prefactors of desorption were 1.5 decades off, mostly too high, which only just passes, but is no better than guessing one value for all. The 16 free-energy barriers to a first reaction on metals were 26% off, mostly too low, which misses (rev-vdW-DF2 was 26% off, mostly too low, and misses). The 14 free-energy barriers to a layer's decomposition on metals were 51% off, mostly too high, which misses, and is no better than guessing one value for all (rev-vdW-DF2 was 50% off, and misses). The worst was four times too high, in a perfect layer that left its fragments no free site, and 3 more layers gave no value. The 10 chances that a precursor reacts at a collision were 4.2 decades off, too high in 8, which misses, and is no better than guessing one value for all (rev-vdW-DF2 was 4.0 decades off, too high in 8, and misses). About half of those references are our estimates from the dose that saturates a face, whereas the calculation is for its best site. The 12 chances that H₂ or CH₄ reacts at a collision with a metal were 1.6 decades off, too high in 12, which passes (rev-vdW-DF2 was 1.0 decades off, too high in 10, and passes). The 43 full layers' densities were 27% off, which misses. On metals the outcome was right for 42 of 43 molecules that react on heating, and 18 of 27 that leave whole, which misses. Another 5 of its slowest cases hadn't ended. No rate was checked for a precursor of Mo, Ru or Hf, on a native oxide, or for any precursor on a layer.", "In r²SCAN+rVV10, 39 bound states moved by 0.02 eV on average (1% of the binding), and by 0.2 eV at most. The tops of 34 fastest reactions moved by 0.11 eV (11% of the barrier): four were lower by 0.1 to 0.5 eV, and three were higher, the worst by 0.8 and 1.2 eV. Once a slower reaction's top fell by 0.5 eV, which made it the fastest. Both searches share their potentials and their rules for sites, so they can miss the same path.", "Outside the rates, energies are electronic ones, extrapolated to no smearing, with no zero-point, thermal or entropy terms and no spin–orbit coupling. They hold for this slab and coverage, and the slab's size wasn't varied for this case.", "The face is one ideal slab, without steps, defects or impurities other than any that its description names, and it carries one such molecule in each cell.", "These are calculated steps on ideal slabs, and no forecast of whether or where a film grows, even where the methods agree. A rule that we built on such steps called 22 of 50 published cases of selective deposition rightly (44%), where always saying “no selectivity” gets 25.", "The SiOCH slab may not be in its lowest form. "], "doubts": ["This is one patch of 1.5 nm² of one glass, whose sites differ from each other and from other patches'. It has strained small rings, and hollows about 5 Å deep. Its methyls are all on top, where a real low-k film also has them inside, and often pores."], "binding": {"value": {"quantity": "adsorption energy, which is negative where it binds. With its sign turned it's the barrier to desorption, if none lies in the way of adsorption", "eV": {"r²SCAN+rVV10": -0.84, "HSE06-D3(BJ)": -0.93, "optB88-vdW": -1.02, "rev-vdW-DF2": -0.8, "ωB97M-V": -0.89}, "agreement": "The slab's 5 methods with dispersion agree on the sign, and span 0.22 eV, or 26% of r²SCAN+rVV10's value."}, "relaxed_poses_above_the_lowest_in_r²SCAN+rVV10_eV": "0.00, 0.00, 0.04, 0.10, 0.10, 0.13. These are the relaxations' own energies, before any search for a lower magnetic state.", "held_by": "1 hydrogen bond between its O and the face's H and 1 hydrogen bond between its H and the face's O", "shortest_distances_Å": {"its O to the face's H": 1.91, "its H to the face's O": 2.01}, "states": {"the surface alone": {"bonded_neighbours_Å": {"O61": "Si52 1.62, Si67 1.63", "H107": "O106 0.96"}, "bader_charges_e": {"O61": -1.68, "H107": 0.61}, "gap_eV": {"r²SCAN+rVV10": 6.29, "HSE06-D3(BJ)": 7.33}, "band_edges_from_the_vacuum_eV": {"r²SCAN+rVV10": {"highest_filled": -7.73, "lowest_empty": -1.43}, "HSE06-D3(BJ)": {"highest_filled": -8.57, "lowest_empty": -1.24}}, "dipole_e_Å": -0.13}, "the free molecule": {"bonded_neighbours_Å": {"O110": "H117 0.96, C111 1.36", "H117": "O110 0.96"}, "bader_charges_e": {"O110": -1.15, "H117": 0.58}, "homo_lumo_gap_eV": {"r²SCAN+rVV10": 4.66, "HSE06-D3(BJ)": 5.45}}, "the bound molecule": {"bonded_neighbours_Å": {"O61": "Si52 1.64, Si67 1.65", "H107": "O106 0.97", "O110": "H117 0.97, C111 1.37", "H117": "O110 0.97"}, "bader_charges_e": {"O61": -1.68, "H107": 0.64, "O110": -1.19, "H117": 0.6, "sum over the atoms from the gas": 0.02}, "gap_eV": {"r²SCAN+rVV10": 4.46, "HSE06-D3(BJ)": 5.15}, "dipole_e_Å": -0.25}}, "vibrations": {"method": "r²SCAN+rVV10, harmonic, with imaginary wavenumbers written as negative", "moving_atoms": "C6H7O2", "zero_point_energy_less_the_reactants_eV": 0.05, "wavenumbers_per_cm": [3655, 3501, 3188, 3185, 3177, 3165, 3152, 1643, 1631, 1526, 1501, 1389, 1367, 1269, 1230, 1192, 1177, 1099, 1044, 1020, 996, 977, 952, 940, 900, 833, 828, 771, 710, 631, 589, 577, 536, 513, 423, 422, 399, 337, 249, 108, 91, 77, 65, 42, 32]}, "positions_Å": "Si52 14.03 0.30 12.12; O61 14.94 -0.39 13.29; Si67 15.58 -1.76 13.95; O106 11.18 0.92 15.88; H107 12.15 0.89 15.86; O110 14.05 1.02 15.75; C111 14.61 2.24 16.02; C112 15.35 2.94 15.07; C113 15.85 4.19 15.38; C114 15.65 4.75 16.64; C115 14.92 4.03 17.59; C116 14.40 2.78 17.28; H117 14.44 0.67 14.93; H118 15.52 2.50 14.09; H119 16.40 4.74 14.62; H120 16.04 5.73 16.87; H121 14.76 4.45 18.57; H122 13.82 2.22 18.01"}, "reactions": [{"sort": "scission of its O–H bond", "equation": "phenol → OPh* + H*, by O–H scission, opening one of the face's Si–O bonds", "reacting_bonds": {"where_the_path's_search_began": "with the molecule's H brought to an O atom bonded to two Si, and its O to a Si atom bonded to four O, across the bond between those", "bonds_to_form": ["H117–O89", "O110–Si62"], "bonds_to_break": ["O110–H117", "O89–Si62"]}, "outcome": "One saddle was found on the path.", "clusters": "A value “on a cluster” is the slab's in ωB97M-V, plus the named method's less ωB97M-V's on C6H12O5Si2, which is cut from each structure around the reacting atoms, with H on its 6 cut bonds. A gas is its own cluster. Those runs are the DFT code's, all-electron and scalar-relativistic, with the functionals in x2c-TZVPPall with added diffuse functions, and with no counterpoise correction. CCSD(T) is on restricted Hartree–Fock orbitals, with a frozen core and frozen natural orbitals, in x2c-TZVPPall, and MP2 adds the step to x2c-QZVPPall with diffuse functions, without extrapolating. Whatever the cluster leaves out, such as most of a molecule's binding by dispersion, stays the hybrid's. As a test of the cut, the change from r²SCAN+rVV10 to ωB97M-V in the barrier differs by 0.01 eV between cluster and slab, or 1% of that value.", "values": [{"quantity": "barrier, from the bound molecule to the highest saddle", "eV": {"r²SCAN+rVV10": 1.17, "HSE06-D3(BJ)": 1.19, "optB88-vdW": 1.27, "rev-vdW-DF2": 1.22, "ωB97M-V": 1.24}, "agreement": "The slab's 5 methods with dispersion span 0.10 eV, or 9% of r²SCAN+rVV10's value."}, {"quantity": "energy of the highest saddle, from the reactants apart", "eV": {"r²SCAN+rVV10": 0.34, "CCSD(T) on a cluster": 0.39, "HSE06-D3(BJ)": 0.26, "optB88-vdW": 0.25, "rev-vdW-DF2": 0.42, "ωB97M-V": 0.35}, "agreement": "The slab's 5 methods with dispersion agree on the sign, and span 0.17 eV, or 50% of r²SCAN+rVV10's value."}, {"quantity": "reaction energy with all the products on the surface, from the reactants apart", "eV": {"r²SCAN+rVV10": -0.87, "CCSD(T) on a cluster": -0.94, "HSE06-D3(BJ)": -0.91, "optB88-vdW": -0.84, "rev-vdW-DF2": -0.61, "ωB97M-V": -0.92}, "agreement": "The slab's 5 methods with dispersion agree on the sign, and span 0.31 eV, or 36% of r²SCAN+rVV10's value."}], "states": [{"state": "the path's start", "is": "a minimum", "energy_eV": -0.79, "lengths_Å": {"H117–O89": 3.42, "O110–Si62": 3.94, "O110–H117": 0.97, "O89–Si62": 1.64}, "bonded_neighbours_Å": {"Si62": "O68 1.62, O49 1.63, O56 1.63, O89 1.64", "O89": "Si62 1.64, Si75 1.65", "O110": "H117 0.97, C111 1.36", "H117": "O110 0.97"}, "bader_charges_e": {"Si62": 3.34, "O89": -1.68, "O110": -1.18, "H117": 0.6, "sum over the atoms from the gas": 0.02}, "gap_eV": {"r²SCAN+rVV10": 4.22, "HSE06-D3(BJ)": 4.89}, "dipole_e_Å": -0.09}, {"state": "the saddle", "is": "a saddle", "energy_eV": 0.34, "lengths_Å": {"H117–O89": 1.21, "O110–Si62": 1.83, "O110–H117": 1.21, "O89–Si62": 1.85}, "angles_deg": {"O110–H117–O89": 129, "Si62–O89–H117": 79, "H117–O110–Si62": 79, "O89–Si62–O110": 73}, "imaginary_wavenumber_per_cm": 970, "bonded_neighbours_Å": {"Si62": "O68 1.64, O56 1.65, O49 1.66, O110 1.83, O89 1.85", "O89": "H117 1.21, Si75 1.63, Si62 1.85", "O110": "H117 1.21, C111 1.39, Si62 1.83", "H117": "O89 1.21, O110 1.21"}, "bader_charges_e": {"Si62": 3.35, "O89": -1.59, "O110": -1.34, "H117": 0.64, "sum over the atoms from the gas": -0.07}, "gap_eV": {"r²SCAN+rVV10": 4.99, "HSE06-D3(BJ)": 5.78}, "dipole_e_Å": 0.21}, {"state": "the path's end", "is": "a minimum", "energy_eV": -0.87, "lengths_Å": {"H117–O89": 0.97, "O110–Si62": 1.63, "O110–H117": 3.1, "O89–Si62": 3.31}, "bonded_neighbours_Å": {"Si62": "O56 1.60, O68 1.60, O110 1.63, O49 1.64", "O89": "H117 0.97, Si75 1.61", "O110": "C111 1.38, Si62 1.63", "H117": "O89 0.97"}, "bader_charges_e": {"Si62": 3.35, "O89": -1.52, "O110": -1.44, "H117": 0.66, "sum over the atoms from the gas": -0.15}, "gap_eV": {"r²SCAN+rVV10": 4.88, "HSE06-D3(BJ)": 5.61}, "dipole_e_Å": 0.1}], "vibrations_at_its_top": {"method": "r²SCAN+rVV10, harmonic, with imaginary wavenumbers written as negative", "moving_atoms": "C6H6O2Si", "zero_point_energy_less_the_reactants_eV": -0.08, "wavenumbers_per_cm": [3224, 3187, 3176, 3165, 3151, 1945, 1628, 1626, 1520, 1483, 1367, 1339, 1250, 1192, 1180, 1150, 1100, 1046, 1022, 1008, 982, 954, 917, 840, 804, 777, 715, 700, 694, 638, 619, 585, 532, 487, 442, 428, 423, 320, 197, 193, 102, 77, 65, 32, -942]}, "positions_Å": {"the saddle": "O49 1.59 6.70 11.52; O56 1.67 4.43 12.54; Si62 1.54 6.00 13.02; O68 0.16 5.92 13.89; Si75 1.06 8.77 14.49; O89 1.95 7.67 13.69; O110 3.05 5.82 14.03; C111 3.23 4.92 15.07; C112 3.40 3.57 14.80; C113 3.53 2.68 15.86; C114 3.53 3.15 17.17; C115 3.42 4.51 17.42; C116 3.26 5.40 16.37; H117 2.80 6.99 14.21; H118 3.40 3.22 13.78; H119 3.66 1.63 15.65; H120 3.64 2.45 17.99; H121 3.43 4.88 18.44; H122 3.16 6.47 16.55", "the path's end": "O49 1.73 6.84 11.68; O56 1.95 4.34 12.33; Si62 1.64 5.79 12.93; O68 0.18 5.79 13.61; Si75 0.78 9.12 14.30; O89 0.93 9.01 12.70; O110 2.80 6.24 13.98; C111 3.03 5.68 15.21; C112 2.93 4.30 15.41; C113 3.13 3.79 16.69; C114 3.46 4.63 17.74; C115 3.58 5.99 17.52; C116 3.37 6.53 16.26; H117 1.21 8.22 12.20; H118 2.69 3.64 14.58; H119 3.05 2.72 16.84; H120 3.62 4.22 18.74; H121 3.84 6.66 18.34; H122 3.43 7.59 16.07"}}, {"sort": "condensation of its O–H with the face's O–H group", "equation": "OH* + phenol → OPh* + H₂O", "reacting_bonds": {"where_the_path's_search_began": "in place of an OH bonded to one Si", "bonds_to_form": ["H117–O106", "Si71–O110"], "bonds_to_break": ["O110–H117", "Si71–O106"]}, "outcome": "One saddle was found on the path.", "clusters": "A value “on a cluster” is the slab's in ωB97M-V, plus the named method's less ωB97M-V's on C6H10O5Si, which is cut from each structure around the reacting atoms, with H on its 3 cut bonds. A gas is its own cluster. Those runs are the DFT code's, all-electron and scalar-relativistic, with the functionals in x2c-TZVPPall with added diffuse functions, and with no counterpoise correction. CCSD(T) is on restricted Hartree–Fock orbitals, with a frozen core and frozen natural orbitals, in x2c-TZVPPall, and MP2 adds the step to x2c-QZVPPall with diffuse functions, without extrapolating. Whatever the cluster leaves out, such as most of a molecule's binding by dispersion, stays the hybrid's. As a test of the cut, the change from r²SCAN+rVV10 to ωB97M-V in the barrier differs by 0.05 eV between cluster and slab, or 5% of that value.", "values": [{"quantity": "barrier, from the bound molecule to the highest saddle", "eV": {"r²SCAN+rVV10": 1.46, "HSE06-D3(BJ)": 1.55, "optB88-vdW": 1.5, "rev-vdW-DF2": 1.47, "ωB97M-V": 1.49}, "agreement": "The slab's 5 methods with dispersion span 0.09 eV, or 6% of r²SCAN+rVV10's value."}, {"quantity": "energy of the highest saddle, from the reactants apart", "eV": {"r²SCAN+rVV10": 0.62, "CCSD(T) on a cluster": 0.68, "HSE06-D3(BJ)": 0.61, "optB88-vdW": 0.47, "rev-vdW-DF2": 0.67, "ωB97M-V": 0.61}, "agreement": "The slab's 5 methods with dispersion agree on the sign, and span 0.20 eV, or 32% of r²SCAN+rVV10's value."}, {"quantity": "reaction energy with all the products on the surface, from the reactants apart", "eV": {"r²SCAN+rVV10": -0.57, "CCSD(T) on a cluster": -0.68, "HSE06-D3(BJ)": -0.66, "optB88-vdW": -0.74, "rev-vdW-DF2": -0.5, "ωB97M-V": -0.67}, "agreement": "The slab's 5 methods with dispersion agree on the sign, and span 0.24 eV, or 42% of r²SCAN+rVV10's value."}, {"quantity": "reaction energy with the by-product in the gas, from the reactants apart", "eV": {"r²SCAN+rVV10": -0.26, "CCSD(T) on a cluster": -0.4, "HSE06-D3(BJ)": -0.38, "optB88-vdW": -0.42, "rev-vdW-DF2": -0.23, "ωB97M-V": -0.38}, "agreement": "The slab's 5 methods with dispersion agree on the sign, and span 0.19 eV, or 73% of r²SCAN+rVV10's value."}, {"quantity": "desorption energy of the by-product, which includes the surface's relaxation afterwards, with no barrier searched for", "eV": {"r²SCAN+rVV10": 0.31, "CCSD(T) on a cluster": 0.28, "HSE06-D3(BJ)": 0.28, "optB88-vdW": 0.32, "rev-vdW-DF2": 0.27, "ωB97M-V": 0.29}, "agreement": "The slab's 5 methods with dispersion agree on the sign, and span 0.05 eV, or 16% of r²SCAN+rVV10's value."}], "states": [{"state": "the saddle", "is": "a saddle", "energy_eV": 0.62, "lengths_Å": {"H117–O106": 1.36, "Si71–O110": 1.84, "O110–H117": 1.1, "Si71–O106": 1.84}, "angles_deg": {"O110–H117–O106": 128, "Si71–O106–H117": 76, "H117–O110–Si71": 81, "O106–Si71–O110": 74}, "imaginary_wavenumber_per_cm": 570, "bonded_neighbours_Å": {"Si71": "O78 1.62, O66 1.67, O65 1.68, O106 1.84, O110 1.84", "O106": "H107 0.96, Si71 1.84", "O110": "H117 1.10, C111 1.39, Si71 1.84", "H117": "O110 1.10"}, "bader_charges_e": {"Si71": 3.35, "O106": -1.34, "O110": -1.34, "H117": 0.64}, "gap_eV": {"r²SCAN+rVV10": 5.05, "HSE06-D3(BJ)": 5.8}, "dipole_e_Å": 0.09}, {"state": "the path's end", "is": "a minimum", "energy_eV": -0.57, "lengths_Å": {"H117–O106": 0.96, "Si71–O110": 1.63, "O110–H117": 2.23, "Si71–O106": 3.73}, "bonded_neighbours_Å": {"Si71": "O78 1.60, O65 1.61, O110 1.63, O66 1.64", "O106": "H117 0.96, H107 0.96", "O110": "C111 1.38, Si71 1.63", "H117": "O106 0.96"}, "bader_charges_e": {"Si71": 3.35, "O106": -1.17, "O110": -1.44, "H117": 0.57}, "gap_eV": {"r²SCAN+rVV10": 4.61, "HSE06-D3(BJ)": 5.27}, "dipole_e_Å": -0.43}, {"state": "the surface after the step", "is": "a minimum", "lengths_Å": {"Si71–O110": 1.62}, "bonded_neighbours_Å": {"Si71": "O78 1.60, O65 1.62, O110 1.62, O66 1.64", "O110": "C111 1.38, Si71 1.62"}, "bader_charges_e": {"Si71": 3.36, "O110": -1.44}, "gap_eV": {"r²SCAN+rVV10": 4.61, "HSE06-D3(BJ)": 5.26}, "band_edges_from_the_vacuum_eV": {"r²SCAN+rVV10": {"highest_filled": -6.03, "lowest_empty": -1.42}, "HSE06-D3(BJ)": {"highest_filled": -6.47, "lowest_empty": -1.21}}, "dipole_e_Å": -0.16}]}], "rates": {"about": "Rates are by transition-state theory, from each named method's energies on r²SCAN+rVV10's structures, with a value for each temperature. The spread is the range of the methods' logarithms. rev-vdW-DF2 and optB88-vdW are close kin, so their agreement shows little. Gases are ideal, with their translation, rigid rotation, symmetry number and spin. Calculated vibrations are r²SCAN+rVV10's harmonic ones, of the whole molecule and of the surface's light atoms that it engages. A small imaginary one counts as real, and any under 50 cm⁻¹ is raised to that. Estimated vibrations come from a rule of ours, which turns a gas's rigid motions into soft vibrations and is fitted to calculated ones, so their prefactors are only typical ones. On 919 calculated states, most of them outside that fit, it misses the free energy's thermal part by 12% on average (about 13-fold in a rate at 280 °C), and by far more with bulky ligands, so it's shifted to match a like calculated state where there is one. Every site is taken to cover 0.2 nm², to match the calculated one, to ignore its neighbours and to trap each molecule that strikes it while it's empty. Desorption follows from that by detailed balance. “At once” marks a constant over kT/h, about 10¹³ s⁻¹, where this theory fails and no spread is given. A reaction's rate is how fast an unreacted site is converted for good, if that were its only reaction. A product can fall back until its by-product leaves, or until a further step uses it up, which is assumed to take a second. Only the time that a site spends unreacted is counted, so a rate can exceed that step's. The rate includes the wait for a molecule, so it can't exceed the collisions, and methods that all reach that limit may still differ on the barrier. Tunnelling, other conformers and a weakly bound molecule's free gliding are left out, so the spread isn't the whole error. These are single steps on an ideal face, and not rates of growth.", "celsius": [150, 250, 350, 450], "gas_pressure_Pa": 10, "log10_collisions_with_a_site_per_second": [4.4, 4.4, 4.3, 4.3], "the_whole_molecule": {"vibrations": "calculated", "entropy_of_adsorption_J_per_mol_K_at_250_C_and_1_bar": -179, "desorption": {"log10_prefactor_per_second_at_250_C": 17.5, "arrhenius_activation_energy_eV_at_250_C": {"r²SCAN+rVV10": 0.73, "rev-vdW-DF2": 0.69, "optB88-vdW": 0.91, "HSE06-D3(BJ)": 0.82, "ωB97M-V": 0.78}, "log10_rate_constant_per_second": {"r²SCAN+rVV10": [8.8, 10.5, 11.6, 12.4], "rev-vdW-DF2": [9.3, 10.9, 11.9, 12.7], "optB88-vdW": [6.6, 8.7, 10.1, 11.1], "HSE06-D3(BJ)": [7.7, 9.6, 10.8, 11.7], "ωB97M-V": [8.2, 10.0, 11.2, 12.0], "spread": [2.7, 2.2, 1.8, 1.6]}}, "log10_share_of_sites_taken_if_it_did_not_react": {"r²SCAN+rVV10": [-4.4, -6.1, -7.3, -8.1], "rev-vdW-DF2": [-4.9, -6.5, -7.6, -8.4], "optB88-vdW": [-2.2, -4.3, -5.8, -6.8], "HSE06-D3(BJ)": [-3.2, -5.2, -6.5, -7.4], "ωB97M-V": [-3.8, -5.6, -6.9, -7.7], "spread": [2.7, 2.2, 1.8, 1.6]}}, "reactions": [{"equation": "phenol → OPh* + H*, by O–H scission, opening one of the face's Si–O bonds", "note": "By r²SCAN+rVV10 at 250 °C its product mostly falls back, so its rate rests on the assumed further step, and would be higher if that is quicker.", "vibrations": "calculated", "over_its_transition_state_from_the_bound_molecule": {"log10_prefactor_per_second_at_250_C": 12.5, "arrhenius_activation_energy_eV_at_250_C": {"r²SCAN+rVV10": 1.07, "rev-vdW-DF2": 1.11, "optB88-vdW": 1.16, "HSE06-D3(BJ)": 1.09, "ωB97M-V": 1.13}, "log10_rate_constant_per_second": {"r²SCAN+rVV10": [-0.2, 2.3, 3.9, 5.1], "rev-vdW-DF2": [-0.7, 1.8, 3.5, 4.8], "optB88-vdW": [-1.3, 1.3, 3.1, 4.4], "HSE06-D3(BJ)": [-0.4, 2.1, 3.7, 5.0], "ωB97M-V": [-0.9, 1.7, 3.4, 4.7], "spread": [1.1, 1.0, 0.8, 0.7]}}, "log10_reverse_rate_constant_per_second": {"r²SCAN+rVV10": [-0.4, 2.1, 3.8, 5.1], "rev-vdW-DF2": [1.6, 3.8, 5.2, 6.3], "optB88-vdW": [1.0, 3.3, 4.8, 5.9], "HSE06-D3(BJ)": [0.0, 2.4, 4.1, 5.3], "ωB97M-V": [-1.2, 1.5, 3.3, 4.6], "spread": [2.8, 2.3, 1.9, 1.7]}, "log10_rate_of_first_reaching_its_product_per_site_per_second": {"r²SCAN+rVV10": [-4.5, -3.9, -3.3, -3.0], "rev-vdW-DF2": [-5.6, -4.7, -4.0, -3.6], "optB88-vdW": [-3.5, -3.0, -2.6, -2.3], "HSE06-D3(BJ)": [-3.6, -3.1, -2.7, -2.4], "ωB97M-V": [-4.7, -4.0, -3.5, -3.1], "spread": [2.1, 1.7, 1.4, 1.3]}, "log10_rate_per_site_per_second_if_it_were_the_only_reaction": {"r²SCAN+rVV10": [-4.7, -6.0, -7.2, -8.0], "rev-vdW-DF2": [-7.2, -8.4, -9.3, -9.8], "optB88-vdW": [-4.5, -6.2, -7.4, -8.2], "HSE06-D3(BJ)": [-3.9, -5.6, -6.8, -7.8], "ωB97M-V": [-4.8, -5.5, -6.8, -7.7], "spread": [3.3, 2.9, 2.5, 2.1]}}, {"equation": "OH* + phenol → OPh* + H₂O", "vibrations": "calculated and estimated", "over_its_transition_state_from_the_bound_molecule": {"log10_prefactor_per_second_at_250_C": 11.8, "arrhenius_activation_energy_eV_at_250_C": {"r²SCAN+rVV10": 1.39, "rev-vdW-DF2": 1.39, "optB88-vdW": 1.42, "HSE06-D3(BJ)": 1.47, "ωB97M-V": 1.42}, "log10_rate_constant_per_second": {"r²SCAN+rVV10": [-4.7, -1.6, 0.6, 2.1], "rev-vdW-DF2": [-4.8, -1.6, 0.5, 2.1], "optB88-vdW": [-5.1, -1.9, 0.3, 1.9], "HSE06-D3(BJ)": [-5.7, -2.4, -0.1, 1.6], "ωB97M-V": [-5.1, -1.8, 0.3, 1.9], "spread": [1.0, 0.8, 0.7, 0.5]}}, "log10_reverse_rate_constant_per_second": {"r²SCAN+rVV10": [-1.0, 1.7, 3.5, 4.8], "rev-vdW-DF2": [-0.7, 1.9, 3.7, 5.0], "optB88-vdW": [-1.2, 1.5, 3.4, 4.7], "HSE06-D3(BJ)": [-2.0, 0.9, 2.9, 4.3], "ωB97M-V": [-1.9, 0.9, 2.9, 4.3], "spread": [1.3, 1.0, 0.8, 0.7]}, "desorption_of_its_by_product": "at once", "log10_chance_that_a_colliding_molecule_reacts_before_it_leaves": {"r²SCAN+rVV10": [-13.5, -12.0, -11.0, -10.2], "rev-vdW-DF2": [-14.1, -12.5, -11.4, -10.6], "optB88-vdW": [-11.7, -10.6, -9.8, -9.2], "HSE06-D3(BJ)": [-13.4, -11.9, -10.9, -10.2], "ωB97M-V": [-13.3, -11.9, -10.9, -10.1], "spread": [2.4, 1.9, 1.6, 1.4]}, "log10_rate_per_site_per_second_if_it_were_the_only_reaction": {"r²SCAN+rVV10": [-9.1, -7.7, -6.7, -5.9], "rev-vdW-DF2": [-9.6, -8.1, -7.0, -6.3], "optB88-vdW": [-7.3, -6.2, -5.4, -4.9], "HSE06-D3(BJ)": [-9.0, -7.5, -6.6, -5.8], "ωB97M-V": [-8.9, -7.5, -6.5, -5.8], "spread": [2.3, 1.9, 1.6, 1.4]}}]}, "run_times": ["placing of the adsorbate's starts, by geometry alone: 5 s on 4 vCPUs (AMD EPYC).", "relaxations with a learned potential, and not DFT, 2 runs (122 atoms): 2 to 64 s each on one shared H100.", "anneals by molecular dynamics, and relaxations with a learned potential, and not DFT, 3 runs (119 to 122 atoms): 31 to 51 s each on one shared H100.", "search for poses with the learned potential PET-MAD-S 1.6.0 and D3 (122 atoms): 1,857 s on 16 vCPUs (Intel Xeon).", "r²SCAN+rVV10 relaxation, with the learned potential PET-MAD choosing the steps, 12 runs (109 to 122 atoms): 42 to 148 s each on 16 vCPUs (AMD EPYC, Intel Xeon).", "r²SCAN+rVV10 single point, with a search for lower electronic states, 13 runs (109 to 122 atoms): 48 to 293 s each on 16 vCPUs (AMD EPYC, Intel Xeon).", "r²SCAN+rVV10 relaxation of a molecule in the DFT code, with the learned potential PET-MAD choosing the steps, 2 runs (3 to 13 atoms): 17 to 22 s each on 8 vCPUs (AMD EPYC).", "r²SCAN+rVV10 single point of a molecule in the DFT code, with a search for lower electronic states, 2 runs (3 to 13 atoms): 13 to 31 s each on 8 vCPUs (AMD EPYC).", "search for the step's paths with the learned potential PET-MAD and D3(BJ), 2 runs (122 atoms): 3,488 to 3,792 s each on 16 vCPUs (AMD EPYC, Intel Xeon).", "first guesses at the step's saddles with the learned potential PET-MAD and D3(BJ), 2 runs (122 atoms): 362 to 511 s each on 16 vCPUs (Intel Xeon).", "searches for saddles and their ends with a learned potential, and not DFT, 6 runs (122 atoms): 35 to 209 s each on one shared H100.", "turning groups about their bonds, with no energies, 2 runs: 4 s each on 4 vCPUs (AMD EPYC).", "checks of the proposed structures with the learned potential PET-MAD and D3(BJ), 2 runs (122 atoms): 143 to 490 s each on 8 vCPUs (AMD EPYC).", "r²SCAN+rVV10 search for saddles and their ends in the DFT code, with the learned potential PET-MAD choosing the steps, 2 runs (122 atoms): 449 to 2,093 s each on 32 vCPUs (AMD EPYC, Intel Xeon).", "rev-vdW-DF2 single point of a molecule in the DFT code, with a search for lower electronic states, 2 runs (3 to 13 atoms): 19 to 32 s each on 8 vCPUs (AMD EPYC, Intel Xeon).", "optB88-vdW single point of a molecule in the DFT code, with a search for lower electronic states, 2 runs (3 to 13 atoms): 15 to 19 s each on 8 vCPUs (AMD EPYC, Intel Xeon).", "HSE06-D3(BJ) single point of a molecule in the DFT code, with a search for lower electronic states, 2 runs (3 to 13 atoms): 15 to 35 s each on 8 vCPUs (AMD EPYC, Intel Xeon).", "ωB97M-V single point of a molecule in the DFT code, with a search for lower electronic states, 2 runs (3 to 13 atoms): 72 to 80 s each on 8 vCPUs (AMD EPYC, Intel Xeon).", "rev-vdW-DF2 single point, with a search for lower electronic states, 2 runs (109 to 122 atoms): 34 to 319 s each on 16 vCPUs (AMD EPYC, Intel Xeon).", "optB88-vdW single point, with a search for lower electronic states, 2 runs (109 to 122 atoms): 43 to 95 s each on 16 vCPUs (AMD EPYC, Intel Xeon).", "HSE06-D3(BJ) single point, with a search for lower electronic states (109 atoms): 16 s on one H200.", "ωB97M-V single point, with a search for lower electronic states (109 atoms): 32 s on one H200.", "rev-vdW-DF2 single points on 3 structures in the DFT code, with a search for lower electronic states (122 atoms): 186 s on 16 vCPUs (AMD EPYC).", "optB88-vdW single points on 3 structures in the DFT code, with a search for lower electronic states (122 atoms): 427 s on 16 vCPUs (Intel Xeon).", "HSE06-D3(BJ) single points on 3 structures in the DFT code, with a search for lower electronic states (122 atoms): 536 s on 16 vCPUs (AMD EPYC).", "ωB97M-V single points on 3 structures in the DFT code, with a search for lower electronic states (122 atoms): 4,596 s on 16 vCPUs (Intel Xeon).", "rev-vdW-DF2 single points on 4 structures in the DFT code, with a search for lower electronic states (122 atoms): 430 s on 16 vCPUs (Intel Xeon).", "optB88-vdW single points on 4 structures in the DFT code, with a search for lower electronic states (122 atoms): 417 s on 16 vCPUs (Intel Xeon).", "HSE06-D3(BJ) single points on 4 structures in the DFT code, with a search for lower electronic states (122 atoms): 1,399 s on 16 vCPUs (Intel Xeon).", "ωB97M-V single points on 4 structures in the DFT code, with a search for lower electronic states (122 atoms): 3,572 s on 16 vCPUs (Intel Xeon).", "r²SCAN+rVV10 force constants by finite differences in the DFT code, 12 runs (109 to 122 atoms): 115 to 1,241 s each on 16 vCPUs (AMD EPYC, Intel Xeon).", "r²SCAN+rVV10 force constants by finite differences in the DFT code (13 atoms): 401 s on 8 vCPUs (AMD EPYC).", "HSE06-D3(BJ) single point, with a search for lower electronic states (122 atoms): 492 s on 16 vCPUs (Intel Xeon).", "ωB97M-V single point, with a search for lower electronic states (122 atoms): 539 s on 16 vCPUs (AMD EPYC).", "single points of a molecule or a capped cluster in HSE06-D3(BJ), ωB97M-V, r²SCAN+rVV10, in a triple-zeta basis, in the DFT code, 11 runs (3 to 25 atoms): 5 to 56 s each on 8 vCPUs (AMD EPYC, Intel Xeon).", "CCSD(T) of a molecule or a capped cluster in a triple-zeta basis, with MP2 in a quadruple-zeta one, in the DFT code, 2 runs (12 to 13 atoms): 32 to 43 s each on 16 vCPUs (AMD EPYC, Intel Xeon).", "CCSD(T) of a molecule or a capped cluster in a triple-zeta basis, with MP2 in a quadruple-zeta one, in the DFT code, 7 runs (19 to 25 atoms): 60 to 389 s each on 32 vCPUs (AMD EPYC, Intel Xeon).", "CCSD(T) of a molecule or a capped cluster in a triple-zeta basis, with MP2 in a quadruple-zeta one, in the DFT code, 2 runs (3 to 9 atoms): 7 to 19 s each on 8 vCPUs (AMD EPYC, Intel Xeon)."]}